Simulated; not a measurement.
{"series": "Al(iPr-amd)(C2H5)2* → Al(iPr-amd)(C2H5)* + C2H5* (iPr-amd is N,N'-diisopropylacetamidinate, C8H17N2), on the clean faces of conductors", "what_changes": "the face", "about": "These values are gathered from the members' own records, and the series may have further members that aren't given here. A pair of members is compared in the methods that have both. The methods disagree on it if two put it in opposite orders, each by more than any stated margin, and it's otherwise too close to tell if one is within that margin. Signs are counted likewise. A percentage is null where the mean size is within the margin. Agreement between methods doesn't show that they're right.", "quantities": [{"quantity": "the reaction's energy, in eV", "methods_and_checks": ["Plane-wave PAW DFT. rev-vdW-DF2 made the structures and vibrations, from starts that learned potentials proposed, and r²SCAN+rVV10, optB88-vdW and RPBE are single points on those structures. optB88-vdW is close kin to rev-vdW-DF2, so their agreement shows little, and RPBE has no dispersion, so it binds large fragments too weakly. A star marks what is adsorbed. Each fragment is alone in its cell on a clean face, where a film that grows is crowded and rough. Energies are electronic, with no zero-point energy unless they say so. Against 9 binding energies of H, O and small molecules on Ru, Rh and Ir, derived from measurements, the mean absolute error was 0.33 eV (29% of the mean size) in rev-vdW-DF2, 0.49 (43%) in r²SCAN+rVV10, 0.33 (29%) in optB88-vdW and 0.29 (25%) in RPBE. In rev-vdW-DF2, all of them were too strong. RPBE's error is mostly that of NH₃ and two alkanes, which it binds too weakly or not at all. In rev-vdW-DF2, 7 differences between them of over 0.2 eV (0.61 on average) were 25% off, and 100% had the right sign. So rev-vdW-DF2 missed our pass mark (0.2 eV and 25%, with differences under 50% off and 85% right in sign). Trends between faces are barely tested. No measured case had a halogen, a precursor or a large ligand, or was on Mo or a compound. In all 26 whole reactions that were checked against tabulated enthalpies (of metal halides, carbonyls and RuO₄), all four methods put the way from the gaseous precursor to the film too far uphill, by a mean 1.6 to 1.9 eV a molecule (47% to 57% of the mean size). Their spread doesn't show this error, and how it's shared among the steps is unknown."], "members": [{"member": "CoAl(110)", "rev-vdW-DF2": -0.84, "r²SCAN+rVV10": -0.93, "optB88-vdW": -0.75, "RPBE": -1.25}, {"member": "NiAl(100)", "note": "Al(iPr-amd)(C2H5)2* is 0.37 eV higher in rev-vdW-DF2 in the lowest pose found with no bond past the usual limit.", "rev-vdW-DF2": -0.99, "r²SCAN+rVV10": -1.0, "optB88-vdW": -1.05, "RPBE": -1.28}, {"member": "NiAl(110)", "rev-vdW-DF2": -0.38, "r²SCAN+rVV10": -0.46, "optB88-vdW": -0.3, "RPBE": 0.29}, {"member": "Ni₂Al₃(10-11)", "rev-vdW-DF2": -1.0, "r²SCAN+rVV10": -1.01, "optB88-vdW": -0.98, "RPBE": -1.21}, {"member": "η₂-CuAl(001)", "rev-vdW-DF2": -1.22, "r²SCAN+rVV10": -1.27, "optB88-vdW": -1.18, "RPBE": -1.33}, {"member": "θ-CuAl₂(001)", "rev-vdW-DF2": -0.6, "r²SCAN+rVV10": -0.39, "optB88-vdW": -0.61, "RPBE": -0.89}, {"member": "θ-CuAl₂(101)", "rev-vdW-DF2": -0.55, "r²SCAN+rVV10": -0.87, "optB88-vdW": -0.46, "RPBE": -0.76}], "agreement": {"margin": 0.05, "all methods but RPBE": {"on_each_member's_sign": {"agree": 7, "disagree": 0}, "on_each_pair's_order": {"agree": 18, "disagree": 2, "too_close_to_tell": 1}}, "all methods": {"on_each_member's_sign": {"agree": 6, "disagree": 1}, "on_each_pair's_order": {"agree": 15, "disagree": 2, "too_close_to_tell": 4}}, "r²SCAN+rVV10 against rev-vdW-DF2": {"on_each_member's_sign": {"agree": 7, "disagree": 0}, "on_each_pair's_order": {"agree": 18, "disagree": 1, "too_close_to_tell": 2}, "mean_difference": -0.05, "mean_absolute_difference_as_percent_of_the_mean_size": 13.8, "mean_absolute_difference_in_changes_between_members_as_percent_of_their_mean_size": 47.8}, "optB88-vdW against rev-vdW-DF2": {"on_each_member's_sign": {"agree": 7, "disagree": 0}, "on_each_pair's_order": {"agree": 19, "disagree": 0, "too_close_to_tell": 2}, "mean_difference": 0.0357, "mean_absolute_difference_as_percent_of_the_mean_size": 7.0, "mean_absolute_difference_in_changes_between_members_as_percent_of_their_mean_size": 18.6}, "RPBE against rev-vdW-DF2": {"on_each_member's_sign": {"agree": 6, "disagree": 1}, "on_each_pair's_order": {"agree": 16, "disagree": 0, "too_close_to_tell": 5}, "mean_difference": -0.121, "mean_absolute_difference_as_percent_of_the_mean_size": 39.2, "mean_absolute_difference_in_changes_between_members_as_percent_of_their_mean_size": 96.6}}}, {"quantity": "the barrier, as the rise from the reactants to the highest of them, the top and the products, in eV", "methods_and_checks": ["Plane-wave PAW DFT. rev-vdW-DF2 made the structures and vibrations, from starts that learned potentials proposed, and r²SCAN+rVV10, optB88-vdW and RPBE are single points on those structures. optB88-vdW is close kin to rev-vdW-DF2, so their agreement shows little, and RPBE has no dispersion, so it binds large fragments too weakly. A star marks what is adsorbed. Each fragment is alone in its cell on a clean face, where a film that grows is crowded and rough. Energies are electronic, with no zero-point energy unless they say so. Against 15 barriers of small molecules on Ru, Rh, Ir and NiAl, derived from measurements (three are those of functionals that match molecular beams, one of them RPBE), the mean absolute error was 0.41 eV (46% of the mean size) in rev-vdW-DF2, 0.50 (55%) in r²SCAN+rVV10, 0.35 (39%) in optB88-vdW and 0.16 (18%) in RPBE. On average rev-vdW-DF2 put the 7 from the gas 0.56 eV (77%) too low, the 5 splittings on the surface 0.29 eV (31%) too low and the 3 recombinations 0.28 eV (22%) too high. In rev-vdW-DF2, 29 differences between them of over 0.2 eV (0.87 on average) were 58% off, and 86% had the right sign. So rev-vdW-DF2 missed our pass mark (0.2 eV and 25%, with differences under 50% off and 85% right in sign). RPBE met it. Trends between faces are barely tested. No measured case had a halogen, a precursor or a large ligand, or was on Mo or a silicide. In all 26 whole reactions that were checked against tabulated enthalpies (of metal halides, carbonyls and RuO₄), all four methods put the way from the gaseous precursor to the film too far uphill, by a mean 1.6 to 1.9 eV a molecule (47% to 57% of the mean size). Their spread doesn't show this error, and how it's shared among the steps is unknown."], "members": [{"member": "CoAl(110)", "note": "On a rigid slab the saddle has no imaginary mode, so its lowest one is left out of the rates.", "r²SCAN+rVV10": 0.1, "optB88-vdW": 0.31, "RPBE": 0.35}, {"member": "NiAl(100)", "note": "The Al–C distance is already 2.62 Å in the minimum before this saddle, as such a bond is stretched in the reactant too. Al(iPr-amd)(C2H5)2* is 0.37 eV higher in rev-vdW-DF2 in the lowest pose found with no bond past the usual limit.", "rev-vdW-DF2": 0.32, "r²SCAN+rVV10": 0.35, "optB88-vdW": 0.34, "RPBE": 0.27}, {"member": "NiAl(110)", "rev-vdW-DF2": 0.79, "r²SCAN+rVV10": 0.76, "optB88-vdW": 0.85, "RPBE": 1.27}, {"member": "Ni₂Al₃(10-11)", "r²SCAN+rVV10": 1.03, "optB88-vdW": 1.02, "RPBE": 1.07}, {"member": "η₂-CuAl(001)", "rev-vdW-DF2": 0.12, "r²SCAN+rVV10": 0.0, "optB88-vdW": 0.23, "RPBE": 0.0}, {"member": "θ-CuAl₂(001)", "rev-vdW-DF2": 0.71, "r²SCAN+rVV10": 0.73, "optB88-vdW": 0.76, "RPBE": 0.78}, {"member": "θ-CuAl₂(101)", "rev-vdW-DF2": 0.37, "r²SCAN+rVV10": 0.19, "optB88-vdW": 0.48, "RPBE": 0.43}]}]}